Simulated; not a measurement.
{"formula": "Y2Ti2O7", "space_group": "Fd-3m", "property": "phonon spectrum", "method": {"name": "harmonic phonons by finite displacements in r²SCAN", "program": "The DFT code for the forces and phonopy 4.13 for the interpolation, with our own scripts for the force constants and sums", "known_error": "In our tests of r²SCAN on insulators without moments, the highest optical frequency at Γ, without any longitudinal shift, was typically 1.3% from the measured one (91 crystals) and the entropy at 298 K 1.2% (62), with nine in ten within about 6 and 4%, but one soft polar mode was 30% too low."}, "notes": ["The force constants are from frozen waves at 3 distinct wavevectors, on a superlattice that is at least 14 Å across.", "The LO–TO splitting is from Born charges and ε∞ found by perturbation theory with r²SCAN.", "The sums over the modes are given whether or not the crystal survives to each temperature, and leave out anharmonicity and thermal expansion.", "An instability between the calculated wavevectors could be missed, as could a weak one to a uniform strain.", "The Debye temperature is that of a Debye spectrum with the same mean frequency, and can lie far from the usual one, which rests on the sound waves.", "The dispersion's lines are in the reciprocal axes of the conventional cell, and run from Γ up to the wave that doubles the primitive cell. A point with * is interpolated, which is least sure for the lowest branches, and can make a real mode imaginary. At ζ = 0 the longitudinal modes have their shift for that direction.", "The remaining notes are on the crystal's structure and ground state.", "A real form can lie above another if it is made at high pressure or temperature. DFT can also misrank two forms, as r²SCAN puts rutile above anatase, and hcp Co above bcc.", "In a wide-gap oxide of Ti, V, Nb, Ta, Mo or W, the gap in r²SCAN is typically 0 to 15% below the measured edge of absorption, by our tests."], "structure": {"origin_choice": 2, "cell": {"a": 10.095}, "sites": [["Y", "16c", 0, 0, 0], ["Ti", "16d", 0.5, 0.5, 0.5], ["O", "8a", 0.125, 0.125, 0.125], ["O", "48f", 0.4204, 0.125, 0.125]], "relaxed_in": "r²SCAN", "starting_structure": "a measured one from the Crystallography Open Database"}, "values": {"has_imaginary_modes": false, "highest_frequency_cm-1": 813, "optical_frequencies_at_gamma_cm-1": [34, 34, 34, 60, 60, 60, 62, 62, 62, 95, 95, 128, 128, 128, 184, 184, 187, 187, 187, 250, 250, 250, 264, 264, 264, 296, 296, 296, 297, 307, 307, 307, 326, 326, 367, 367, 367, 398, 419, 445, 445, 445, 445, 445, 445, 485, 485, 509, 544, 544, 544, 546, 546, 546, 572, 572, 572, 584, 584, 584, 785, 785, 785], "frequencies_at_zone_boundary_cm-1": {"L": [44, 50, 50, 51, 74, 74, 85, 85, 101, 101, 129, 151, 151, 180, 180, 193, 193, 202, 202, 202, 217, 225, 235, 237, 237, 274, 288, 288, 290, 294, 294, 315, 315, 329, 334, 359, 359, 364, 382, 382, 396, 396, 401, 420, 430, 430, 462, 464, 464, 473, 477, 477, 548, 567, 579, 579, 579, 579, 581, 592, 592, 604, 704, 791, 791, 804], "X": [48, 48, 60, 60, 73, 73, 89, 89, 135, 135, 139, 139, 168, 168, 200, 200, 203, 203, 217, 217, 234, 234, 236, 236, 280, 280, 283, 283, 285, 285, 314, 314, 329, 329, 355, 355, 358, 358, 372, 372, 388, 388, 417, 417, 420, 420, 430, 430, 473, 473, 474, 474, 561, 561, 561, 561, 591, 591, 592, 592, 604, 604, 755, 755, 801, 801]}, "dispersion_cm-1": {"(ζ, 0, 0)": {"ζ = 0": [0, 0, 0, 34, 34, 34, 60, 60, 60, 62, 62, 90, 95, 95, 128, 128, 176, 184, 184, 187, 187, 240, 250, 250, 264, 264, 264, 296, 296, 296, 297, 307, 307, 307, 318, 326, 326, 367, 367, 398, 419, 440, 445, 445, 445, 445, 445, 485, 485, 509, 536, 544, 544, 546, 546, 546, 572, 572, 572, 584, 584, 584, 732, 785, 785, 785], "ζ = 1/2*": [37, 37, 50, 52, 52, 77, 77, 89, 107, 117, 137, 137, 154, 157, 164, 164, 183, 183, 187, 188, 191, 228, 228, 243, 260, 263, 263, 281, 293, 306, 306, 316, 324, 326, 335, 335, 347, 347, 351, 376, 409, 433, 434, 435, 435, 447, 447, 450, 470, 489, 498, 498, 551, 561, 561, 571, 576, 582, 582, 589, 589, 593, 733, 780, 792, 792], "ζ = 1": [48, 48, 60, 60, 73, 73, 89, 89, 135, 135, 139, 139, 168, 168, 200, 200, 203, 203, 217, 217, 234, 234, 236, 236, 280, 280, 283, 283, 285, 285, 314, 314, 329, 329, 355, 355, 358, 358, 372, 372, 388, 388, 417, 417, 420, 420, 430, 430, 473, 473, 474, 474, 561, 561, 561, 561, 591, 591, 592, 592, 604, 604, 755, 755, 801, 801]}, "(ζ, ζ, 0)": {"ζ = 0": [0, 0, 0, 34, 34, 34, 60, 60, 60, 62, 62, 90, 95, 95, 128, 128, 176, 184, 184, 187, 187, 240, 250, 250, 264, 264, 264, 296, 296, 296, 297, 307, 307, 307, 318, 326, 326, 367, 367, 398, 419, 440, 445, 445, 445, 445, 445, 485, 485, 509, 536, 544, 544, 546, 546, 546, 572, 572, 572, 584, 584, 584, 732, 785, 785, 785], "ζ = 1/2*": [46, 56, 64, 74, 74, 76, 84, 89, 112, 143, 149, 156, 157, 171, 172, 179, 191, 192, 198, 203, 208, 237, 238, 246, 246, 262, 265, 277, 286, 305, 310, 312, 321, 322, 343, 347, 353, 364, 368, 371, 392, 403, 409, 423, 426, 451, 452, 460, 464, 476, 480, 481, 548, 564, 570, 575, 579, 582, 583, 595, 598, 601, 717, 775, 792, 810], "ζ = 1": [48, 48, 60, 60, 73, 73, 89, 89, 135, 135, 139, 139, 168, 168, 200, 200, 203, 203, 217, 217, 234, 234, 236, 236, 280, 280, 283, 283, 285, 285, 314, 314, 329, 329, 355, 355, 358, 358, 372, 372, 388, 388, 417, 417, 420, 420, 430, 430, 473, 473, 474, 474, 561, 561, 561, 561, 591, 591, 592, 592, 604, 604, 755, 755, 801, 801]}, "(ζ, ζ, ζ)": {"ζ = 0": [0, 0, 0, 34, 34, 34, 60, 60, 60, 62, 62, 90, 95, 95, 128, 128, 176, 184, 184, 187, 187, 240, 250, 250, 264, 264, 264, 296, 296, 296, 297, 307, 307, 307, 318, 326, 326, 367, 367, 398, 419, 440, 445, 445, 445, 445, 445, 485, 485, 509, 536, 544, 544, 546, 546, 546, 572, 572, 572, 584, 584, 584, 732, 785, 785, 785], "ζ = 1/4*": [37, 45, 45, 57, 61, 61, 74, 74, 97, 97, 100, 140, 142, 142, 162, 162, 184, 184, 188, 188, 193, 224, 224, 236, 254, 269, 278, 278, 291, 291, 307, 316, 316, 317, 330, 346, 346, 358, 358, 381, 410, 431, 431, 432, 446, 446, 452, 465, 465, 490, 508, 508, 547, 554, 567, 567, 578, 578, 582, 587, 588, 588, 719, 788, 788, 795], "ζ = 1/2": [44, 50, 50, 51, 74, 74, 85, 85, 101, 101, 129, 151, 151, 180, 180, 193, 193, 202, 202, 202, 217, 225, 235, 237, 237, 274, 288, 288, 290, 294, 294, 315, 315, 329, 334, 359, 359, 364, 382, 382, 396, 396, 401, 420, 430, 430, 462, 464, 464, 473, 477, 477, 548, 567, 579, 579, 579, 579, 581, 592, 592, 604, 704, 791, 791, 804]}}, "density_of_states": {"bin_width_cm-1": 50, "percent_of_modes": [1, 11, 5, 10, 9, 8, 10, 8, 8, 8, 1, 12, 2, 0, 2, 3, 1]}, "mean_frequency_cm-1": 345, "mean_frequency_by_element_cm-1": {"Y": 153, "Ti": 275, "O": 420}, "debye_temperature_of_the_mean_frequency_K": 661, "widest_gap_cm-1": 94, "branch_groups": [{"branches": 62, "range_cm-1": [0, 610], "kinetic_energy_percent": {"O": 62, "Y": 19, "Ti": 19}}, {"branches": 4, "range_cm-1": [704, 813], "kinetic_energy_percent": {"O": 93}}], "zero_point_energy_meV_per_atom": 64.1, "vibrational_free_energy_meV_per_atom": {"50 K": 64, "100 K": 62, "200 K": 52, "298 K": 34, "600 K": -56, "1000 K": -232}, "vibrational_entropy_J_per_K_mol_atoms": {"50 K": 1.8, "100 K": 5.6, "200 K": 13.7, "298 K": 20.7, "600 K": 35.8, "1000 K": 48.0}, "isochoric_heat_capacity_J_per_K_mol_atoms": {"50 K": 3.3, "100 K": 8.1, "200 K": 15.5, "298 K": 19.4, "600 K": 23.2, "1000 K": 24.3}, "isochoric_specific_heat_at_298_K_J_per_g_K": 0.552, "mean_on_site_force_constant_N_per_m": {"Y": 195, "Ti": 286, "O": 195}, "rms_displacement_along_one_axis_at_298_K_Å": {"Y": 0.103, "Ti": 0.099, "O": 0.076}, "rms_displacement_along_one_axis_at_0_K_Å": {"Y": 0.044, "Ti": 0.046, "O": 0.056}}, "measured": ["The measured standard entropy is 19.2 J/(K·mol of atoms), at 298.15 K, from the integrated heat capacity (Johnson et al., Journal of Solid State Chemistry, 2009).", "A measured entropy includes any share of the spins and of the conduction electrons, and what expansion adds, which a value at a fixed volume leaves out.", "Measured: standard entropy 211 J/(mol K) (single crystal, 298.15 K, integrated heat capacity)."], "ground_state": {"method": "r²SCAN", "program": "dft", "energy_above_hull_meV_per_atom": 9, "magnetic_order": "none"}, "notes_on_the_results": {"notes": ["The optical frequencies at Γ are without the shift of the longitudinal modes, which takes none above the highest.", "The zone's boundary is listed only where a wave doubles the cell. The softest mode there has 100% of its kinetic energy on Y, and moves the atoms mostly across the wavevector. Y moves furthest.", "The remaining notes are on the crystal's structure and ground state.", "The crystal lies 9 meV per atom above another structure of this formula, one built by analogy with a form of Nd₂Ti₂O₇, in space group P2_1."]}, "run_times": {"this_property": ["r²SCAN single point (22 atoms, 4×4×4 k-mesh): 10 s on 4 vCPUs (AMD EPYC).", "r²SCAN single point, 19 runs: from 10 s (22 atoms, 4×4×4 k-mesh) to 49 s (44 atoms, 32 k-points) on 16 vCPUs, summing to 8.6 min.", "r²SCAN DFPT permittivity and Born charges with their ground state (22 atoms, 4×4×4 k-mesh, 6×6×6 k-mesh for the field's response in a reduced basis): 2.3 min on 16 vCPUs (Intel Xeon).", "phonopy, phonon spectrum and thermal properties from given force constants (22 atoms): 4 s on 4 vCPUs (AMD EPYC).", "phonopy, phonon density of states from given force constants (22 atoms): 3 s on 4 vCPUs (AMD EPYC).", "phonopy, phonon dispersion from given force constants (22 atoms): 2 s on 4 vCPUs (AMD EPYC).", "Together these used 2.9 vCPU-hours."]}}